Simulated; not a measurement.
{"series": "Core levels after adsorption of compounds of Ru on β-Si₃N₄(0001) with 6.0 NH₂ and 6.0 NH per nm²", "what_changes": "the ligands", "about": "These values are gathered from the members' own records, and the series may have further members that aren't given here. A pair of members is compared in the methods that have both. The methods disagree on it if two put it in opposite orders, each by more than any stated margin, and it's otherwise too close to tell if one is within that margin. Signs are counted likewise. A percentage is null where the mean size is within the margin. Agreement between methods doesn't show that they're right.", "quantities": [{"quantity": "Ru 3d5/2 binding energy from the clean face's vacuum level, in eV", "methods_and_checks": ["Plane-wave PAW DFT in VASP 6.6.1, as the difference of total energies with and without a core hole, corrected on a surface for the hole's periodic images. Each functional takes the same structure, which r²SCAN+rVV10 in our DFT code relaxed, mostly from a learned potential's proposal. Each element's binding energies are tied to one measured line, so the functionals' agreement on their size shows little, and it's their changes between members that test them. The runs have a frozen core, and on our test molecules r²SCAN's 2p shifts of Al, Si, P and S were on average 6 to 7% larger than all-electron PySCF's, by up to 0.6 eV, and some metals' were off by as large a share or more. A small shift whose initial- and final-state parts nearly cancel can be off by a larger one. A member with unlike atoms of an element gives the sort that its note names. Unless the quantity names an element, that atom can be of another element from one member to the next, as the one that binds comes first. Outside metals each face has its own zero, its vacuum level, so a change of binding energy between faces includes that of their potentials, and spectra wouldn't show it as it stands. Members can differ in their site and coverage, and their own records have the known errors."], "members": [{"member": "Ru(EtCp)2", "note": "3d5/2 of Ru in Ru(EtCp)2 (which has no bond to the surface), bonded to 10 C; its sort is unchecked against measurements", "r²SCAN": 284.71, "HSE06": 284.7, "PBEsol": 284.62}, {"member": "Ru(EtCp)(dmpd)", "note": "3d5/2 of Ru in Ru(EtCp)(dmpd) (which has no bond to the surface), bonded to 10 C; its sort is unchecked against measurements", "r²SCAN": 285.02, "HSE06": 285.03, "PBEsol": 284.91}], "agreement": {"margin": 0.1, "all methods": {"on_each_member's_sign": {"agree": 2, "disagree": 0}, "on_each_pair's_order": {"agree": 1, "disagree": 0}}, "HSE06 against r²SCAN": {"on_each_member's_sign": {"agree": 2, "disagree": 0}, "on_each_pair's_order": {"agree": 1, "disagree": 0}, "mean_difference": 0.0, "mean_absolute_difference_as_percent_of_the_mean_size": 0.0, "mean_absolute_difference_in_changes_between_members_as_percent_of_their_mean_size": 6.5}, "PBEsol against r²SCAN": {"on_each_member's_sign": {"agree": 2, "disagree": 0}, "on_each_pair's_order": {"agree": 1, "disagree": 0}, "mean_difference": -0.1, "mean_absolute_difference_as_percent_of_the_mean_size": 0.0, "mean_absolute_difference_in_changes_between_members_as_percent_of_their_mean_size": 6.5}}}, {"quantity": "shift of the named atom's line from the free molecule's, in eV", "methods_and_checks": ["Plane-wave PAW DFT in VASP 6.6.1, as the difference of total energies with and without a core hole, corrected on a surface for the hole's periodic images. Each functional takes the same structure, which r²SCAN+rVV10 in our DFT code relaxed, mostly from a learned potential's proposal. Each element's binding energies are tied to one measured line, so the functionals' agreement on their size shows little, and it's their changes between members that test them. The runs have a frozen core, and on our test molecules r²SCAN's 2p shifts of Al, Si, P and S were on average 6 to 7% larger than all-electron PySCF's, by up to 0.6 eV, and some metals' were off by as large a share or more. A small shift whose initial- and final-state parts nearly cancel can be off by a larger one. A member with unlike atoms of an element gives the sort that its note names. Unless the quantity names an element, that atom can be of another element from one member to the next, as the one that binds comes first. Outside metals each face has its own zero, its vacuum level, so a change of binding energy between faces includes that of their potentials, and spectra wouldn't show it as it stands. Members can differ in their site and coverage, and their own records have the known errors."], "members": [{"member": "Ru(EtCp)2", "note": "3d5/2 of Ru in Ru(EtCp)2 (which has no bond to the surface), bonded to 10 C; counted from free Ru(EtCp)2's Ru bonded to 10 C; its sort is unchecked against measurements", "r²SCAN": -0.77, "HSE06": -0.79, "PBEsol": -0.8}, {"member": "Ru(EtCp)(dmpd)", "note": "3d5/2 of Ru in Ru(EtCp)(dmpd) (which has no bond to the surface), bonded to 10 C; counted from free Ru(EtCp)(dmpd)'s Ru bonded to 10 C; its sort is unchecked against measurements", "r²SCAN": -0.59, "HSE06": -0.59, "PBEsol": -0.63}], "agreement": {"margin": 0.1, "all methods": {"on_each_member's_sign": {"agree": 2, "disagree": 0}, "on_each_pair's_order": {"agree": 1, "disagree": 0}}, "HSE06 against r²SCAN": {"on_each_member's_sign": {"agree": 2, "disagree": 0}, "on_each_pair's_order": {"agree": 1, "disagree": 0}, "mean_difference": -0.01, "mean_absolute_difference_as_percent_of_the_mean_size": 1.5, "mean_absolute_difference_in_changes_between_members_as_percent_of_their_mean_size": 11.1}, "PBEsol against r²SCAN": {"on_each_member's_sign": {"agree": 2, "disagree": 0}, "on_each_pair's_order": {"agree": 1, "disagree": 0}, "mean_difference": -0.035, "mean_absolute_difference_as_percent_of_the_mean_size": 5.1, "mean_absolute_difference_in_changes_between_members_as_percent_of_their_mean_size": 5.6}}}, {"quantity": "C 1s binding energy from the clean face's vacuum level, in eV", "methods_and_checks": ["Plane-wave PAW DFT in VASP 6.6.1, as the difference of total energies with and without a core hole, corrected on a surface for the hole's periodic images. Each functional takes the same structure, which r²SCAN+rVV10 in our DFT code relaxed, mostly from a learned potential's proposal. Each element's binding energies are tied to one measured line, so the functionals' agreement on their size shows little, and it's their changes between members that test them. The runs have a frozen core, and on our test molecules r²SCAN's 2p shifts of Al, Si, P and S were on average 6 to 7% larger than all-electron PySCF's, by up to 0.6 eV, and some metals' were off by as large a share or more. A small shift whose initial- and final-state parts nearly cancel can be off by a larger one. A member with unlike atoms of an element gives the sort that its note names. Unless the quantity names an element, that atom can be of another element from one member to the next, as the one that binds comes first. Outside metals each face has its own zero, its vacuum level, so a change of binding energy between faces includes that of their potentials, and spectra wouldn't show it as it stands. Members can differ in their site and coverage, and their own records have the known errors."], "members": [{"member": "Ru(EtCp)2", "note": "1s of C in Ru(EtCp)2 (which has no bond to the surface), bonded to H, 2 C and Ru; its sort is unchecked against measurements", "r²SCAN": 289.02, "HSE06": 289.09, "PBEsol": 289.12}, {"member": "Ru(EtCp)(dmpd)", "note": "1s of C in Ru(EtCp)(dmpd) (which has no bond to the surface), bonded to H, 2 C and Ru; its sort is unchecked against measurements", "r²SCAN": 289.32, "HSE06": 289.41, "PBEsol": 289.4}], "agreement": {"margin": 0.1, "all methods": {"on_each_member's_sign": {"agree": 2, "disagree": 0}, "on_each_pair's_order": {"agree": 1, "disagree": 0}}, "HSE06 against r²SCAN": {"on_each_member's_sign": {"agree": 2, "disagree": 0}, "on_each_pair's_order": {"agree": 1, "disagree": 0}, "mean_difference": 0.08, "mean_absolute_difference_as_percent_of_the_mean_size": 0.0, "mean_absolute_difference_in_changes_between_members_as_percent_of_their_mean_size": 6.7}, "PBEsol against r²SCAN": {"on_each_member's_sign": {"agree": 2, "disagree": 0}, "on_each_pair's_order": {"agree": 1, "disagree": 0}, "mean_difference": 0.09, "mean_absolute_difference_as_percent_of_the_mean_size": 0.0, "mean_absolute_difference_in_changes_between_members_as_percent_of_their_mean_size": 6.7}}}]}